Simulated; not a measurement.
{"formula": "YTiO3", "space_group": "Pnma", "property": "relaxed structure and ground state", "method": {"name": "r²SCAN", "program": "VASP 6.6.1", "in_general": "The crystal is relaxed with density functional theory in VASP, a plane-wave PAW code, using r²SCAN, a meta-GGA functional, with spin. DFT starts from a learned potential's guess (PET-MAD or PET-OMat) where that lies near the starting structure, and from the starting structure too where the guess goes far. A few collinear magnetic orders are tried wherever a moment survives, and the relaxation keeps the starting symmetry unless such an order lowers it. All this is at 0 K, for perfectly ordered crystals, without zero-point energy, spin–orbit coupling, a Hubbard U or long-range dispersion forces. VASP gives the energies, forces and stresses, and our own optimiser moves the atoms and the cell, with the stress corrected for the finite cutoff."}, "values": {"volume_Å3_per_atom": 11.51, "density_g_per_cm3": 5.33, "formation_energy_eV_per_atom": -3.542, "cohesive_energy_eV_per_atom": 6.99, "band_gap_eV": 0.15, "least_direct_gap_eV": 0.3, "magnetic_order": "ferromagnetic", "net_spin_moment_μB_per_formula_unit": 1.0, "largest_atomic_spin_moment_μB": 0.65}, "structure": {"cell": {"a": 5.709, "b": 7.596, "c": 5.308}, "sites": [["Y", "4c", 0.0751, 0.25, 0.4763], ["Ti", "4a", 0, 0, 0], ["O", "4c", 0.4569, 0.25, 0.6223], ["O", "8d", 0.1924, 0.5572, 0.6905]], "relaxed_in": "r²SCAN", "starting_structure": "a measured one from the Crystallography Open Database", "before_relaxation": {"space_group": "Pnma", "cell": {"a": 5.689, "b": 7.609, "c": 5.335}, "sites": [["Y", "4c", 0.0734, 0.25, 0.4789], ["Ti", "4a", 0, 0, 0], ["O", "4c", 0.4575, 0.25, 0.6209], ["O", "8d", 0.1906, 0.5582, 0.6903]]}}, "measured": ["Measured at 293 K: a = 5.689 Å, b = 7.609 Å and c = 5.335 Å (Hester et al., Acta Crystallographica B, 1997; COD 2101923). The relaxed volume is 0.3% smaller. In the measured cell, the relaxed fractional coordinates put every atom within 0.02 Å of its measured place."], "notes_on_the_results": {"notes": ["Relaxed YTiO₃: space group Pnma, 20 atoms in the primitive cell, 11.51 Å³ per atom, 5.33 g/cm³", "Neighbours: Y has 8 O at 2.23 to 2.68 Å [1 more O at 3.25 Å]. Ti has 6 O (4 at 2.02 and 2 at 2.07 Å) [TiO₆ octahedron, angles 86 to 94°]. O1 has 2 Ti at 2.02 Å (140° apart) and 2 Y at 2.23 and 2.31 Å. O2 has 2 Ti at 2.02 and 2.07 Å (144° apart) and 3 Y (1 at 2.29, 1 at 2.49 and 1 at 2.68 Å). The shortest Y–Ti distance is 3.08 Å, Y–Y 3.73 Å and Ti–Ti 3.80 Å.", "Formation energy: −3.542 eV per atom, from hcp Y (space group P6_3/mmc, ferromagnetic in r²SCAN, unlike the real metal; the moments lower it by about 40 meV per atom), ω-Ti (space group P6/mmm, lower in r²SCAN than its usual form) and O₂ molecules.", "Magnetism: ferromagnetic, with a net moment of 1.00 μB per formula unit (μ₀M = 0.202 T). The pairs that O bridges at over 140° are Ti–O–Ti at 3.90 Å (144°). The moments within atomic spheres, whose radii are about 0.4 of each atom's shortest bond and so grow with it, are Ti 0.65 μB.", "This is the lowest state found from 18 collinear starts. On the structure relaxed from parallel spins, rougher runs with fewer k-points give the states these energies in meV per Ti, by the share of Ti–Ti pairs that are opposed: parallel, 0; half at 3.80 Å, none at 3.90 Å and none at 5.31 Å, +4.9; all at 3.80 Å, none at 3.90 Å and none at 5.31 Å, +10.5; none at 3.80 Å, half at 3.90 Å and all at 5.31 Å, +18.4; none at 3.80 Å, all at 3.90 Å and none at 5.31 Å, +41. With each relaxed and with the full k-points, the best other state of short period lies 9.8 meV per Ti higher. An order that turns over less often, as with two layers up and two down, or unevenly, as with one spin in four, lies closer to parallel spins, at +4.6 meV per Ti with the full k-points, but isn't counted as the best other state. The list leaves out further states, from +19.5 up.", "Band gap (r²SCAN): 0.15 eV, indirect, from a point near k = (0.41, 0.39, 0) to Γ. Both edges belong to the majority spin. The least direct gap within one spin is 0.30 eV, at a point near k = (0, 0.17, 0). Here k is in the reciprocal axes of the conventional cell."]}, "run_times": {"this_calculation": ["VASP, r²SCAN single point, 11 runs (20 atoms, light settings): from 3.0 min (36 k-points) to 8.5 min (48 k-points, spin-polarised) on 4 vCPUs (Intel Xeon), summing to 78 min.", "VASP, r²SCAN single point, 18 runs (spin-polarised): from 2.7 min (20 atoms, 36 k-points, light settings) to 46 min (40 atoms, 50 k-points) on 16 vCPUs, summing to 3.8 h.", "The learned potential PET-OMat, finite-difference Hessian to precondition DFT's relaxation, 2 runs (20 atoms): 10 to 11 s each on 4 vCPUs (AMD EPYC).", "VASP, r²SCAN relaxation, 2 runs (20 atoms, spin-polarised): 18 min (100 k-points, 2 steps) and 62 min (96 k-points, 3 steps) on 16 vCPUs.", "VASP, r²SCAN single point with band energies (20 atoms, 100 k-points, bands at 160 k-points, spin-polarised): 47 min on 16 vCPUs (AMD EPYC).", "Together these used 100 vCPU-hours."]}}